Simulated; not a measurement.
{"formula": "LiCe2CuO2Te2", "space_group": "P-4m2", "property": "Bader charges", "method": {"name": "r²SCAN, with Bader's analysis of the density", "program": "our DFT code", "known_error": "In our tests on over 100 crystals, our DFT code's and VASP's mean charges of an element differed by 0.01 e in the median, and by about 0.3 e at most, in perchlorates, where our DFT code's match a calculation with all the electrons."}, "notes": ["A Bader charge is not an oxidation state: in a salt it's usually smaller, and in an alloy it also counts how the atoms share the space.", "Our own script averages the atoms' charges, and gives any maximum of the density on a bond between two like atoms of a non-metal or metalloid to those atoms.", "The values leave out spin–orbit coupling.", "The remaining notes are on the crystal's structure and ground state.", "r²SCAN leaves the 4f electron of trivalent Ce at the Fermi level, which can make an insulator a metal. A partly filled 4f shell has several states in r²SCAN, and a calculation can end in one that is up to 0.1 eV per atom above the lowest.", "Beside the open 4f shell of trivalent Ce, Eu or Yb, the gap in r²SCAN usually opens at the 4f levels, and was 4 to 8 times too narrow in our tests on five oxides.", "r²SCAN can choose the wrong magnetic order, or give one to a crystal that really has none."], "caution": "The crystal's structure or ground state is in some doubt; see the notes after the results.", "structure": {"cell": {"a": 4.166, "c": 9.414}, "sites": [["Li", "1a", 0, 0, 0], ["Ce", "2g", 0, 0.5, 0.3778], ["Cu", "1b", 0.5, 0.5, 0], ["O", "1c", 0.5, 0.5, 0.5], ["O", "1d", 0, 0, 0.5], ["Te", "2g", 0, 0.5, 0.8229]], "relaxed_in": "r²SCAN", "starting_structure": "a calculated one from the Open Quantum Materials Database"}, "values": {"mean_charges_e": {"Li": 0.87, "Ce": 2.0, "Cu": 0.14, "O": -1.34, "Te": -1.16}, "mean_basin_volumes_Å3": {"Li": 3.5, "Ce": 19.5, "Cu": 17.0, "O": 13.4, "Te": 38.6}}, "ground_state": {"method": "r²SCAN", "program": "our DFT code", "energy_above_hull_meV_per_atom": 9, "magnetic_order": "antiferromagnetic", "kind_of_order_is_decided_in_this_method": false}, "notes_on_the_results": {"notes": ["The remaining notes are on the crystal's structure and ground state.", "The magnetic order is undecided, since the states that were compared may fill their orbitals differently."]}, "run_times": {"this_property": ["Our DFT code, r²SCAN single point with Bader charges (32 atoms, 64 k-points, spin-polarised): 9.9 min on 16 vCPUs (Intel Xeon)."]}}